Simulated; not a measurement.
{"formula": "KCaScCl6", "space_group": "P-31c", "property": "effective masses", "method": {"name": "r²SCAN+rVV10 without spin–orbit coupling or phonons, as the bare bands' conductivity masses, averaged over each edge's carriers at 300 K", "program": "The DFT code and BoltzTraP2 26.3.1"}, "notes": ["A carrier's mass is the harmonic mean over directions.", "The distance to the next band is the least at one k-point, among the states within 0.1 eV of the edge.", "Values are capped at 50 mₑ. A heavier mass is only rough, and the interpolation's noise can make it far too light.", "Coordinates of k are in the reciprocal axes of the conventional cell.", "The remaining notes are on the crystal's structure and ground state.", "The gap of a halide in r²SCAN+rVV10 is typically 25 to 35% too narrow, by our tests."], "caution": "Some of these results are doubtful; see the notes after them.", "values": {"electron_mass_mₑ": 33, "electron_masses_by_direction_mₑ": {"in the ab plane": 27, "along c": "over 50"}, "electron_density_of_states_mass_mₑ": 31, "effective_density_of_conduction_states_at_300_K_per_cm3": 4.4e+21, "conduction_bottom_at": "near k = (0.33, 0.28, 0.5)", "distance_to_the_next_conduction_band_eV": 0.0, "hole_mass_mₑ": 7.2, "hole_masses_by_direction_mₑ": {"in the ab plane": 20, "along c": 3.2}, "hole_density_of_states_mass_mₑ": 14, "effective_density_of_valence_states_at_300_K_per_cm3": 1.3e+21, "valence_top_at": "near k = (0.28, 0.06, 0)", "distance_to_the_next_valence_band_eV": 0.0}, "structure": {"cell": {"a": 6.836, "c": 12.871}, "sites": [["K", "2b", 0, 0, 0], ["Ca", "2c", "1/3", "2/3", 0.25], ["Sc", "2d", "2/3", "1/3", 0.25], ["Cl", "12i", 0.0249, 0.3816, 0.6374]], "relaxed_in": "r²SCAN+rVV10", "starting_structure": "a calculated one from the Alexandria database"}, "ground_state": {"method": "r²SCAN+rVV10", "program": "dft", "energy_above_hull_meV_per_atom": 4, "magnetic_order": "none"}, "notes_on_the_results": {"notes": ["Electrons, whose edge lies at a point near k = (0.33, 0.28, 0.5): 27.1 mₑ in the ab plane and 60 along c, with a harmonic mean of 33.1. Their density-of-states mass, with all bands and valleys, is 31.5 mₑ. At the edge's own wavevector, the next band lies 0.01 eV higher. Among the states within 0.1 eV of the edge, that vertical distance falls to zero.", "HSE06 puts the conduction bottom at M, so the electrons' masses may differ from these."], "on_the_method": {"known_error": "We have no test on bands as narrow as its electrons' and holes', whose masses depend strongly on the functional, and whose real carriers often hop as small polarons."}}, "run_times": {"this_property": ["r²SCAN+rVV10 single point with band energies, 5 runs (18 atoms, 32 k-points): from 10 s (bands at 24 k-points) to 63 s (bands at 320 k-points) on 16 vCPUs (Intel Xeon), summing to 2.7 min.", "r²SCAN+rVV10 single point with band energies (18 atoms, 32 k-points, bands at 2 k-points): 16 s on 4 vCPUs (Intel Xeon).", "BoltzTraP2, band interpolation and Boltzmann transport (18 atoms, 18 bands, 159 irreducible k-points): 6 s on 4 vCPUs (AMD EPYC).", "Together these used 44 vCPU-minutes."]}}